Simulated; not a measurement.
{"property": "adsorption energy", "adsorbate": "MeOH", "adsorbate_name": "methanol", "adsorbate_formula": "CH4O", "surface": "a free monolayer of WS₂", "series": ["Adsorption of water and the alcohols, ROH, on a free monolayer of WS₂, changing the group R", "Adsorption of MeOH on layered materials, changing the material"], "definition": "The energy of the slab with one adsorbate, less those of the relaxed clean slab and the free adsorbate, so that a negative one means binding. It has no zero-point, thermal or spin–orbit term.", "method": "Plane-wave PAW DFT, with a dipole correction and Gaussian smearing of 0.01 eV, extrapolated to none. r²SCAN+rVV10 relaxed the slabs at a cutoff of 570 eV with a shifted 2×2 mesh. rev-vdW-DF2, RPBE-D3, HSE06-D3 and ωB97M-V are self-consistent single points on those structures, at 510 eV (570 for ωB97M-V). D3 is the dftd3 library's, with zero damping for RPBE and Becke–Johnson damping for HSE06. The free adsorbate is in a box, at Γ. The DFT code's cutoffs are the middle of a smooth edge, and its single points have its search for lower electronic states. The slab's runs have no spin, and that with the adsorbate was tested for a magnetic state.", "slab": "The sheet has the bulk crystal's lattice, and one atom is held so that it can't drift. Its cell has 32 S and 16 W, and one adsorbate on one side, which is 0.72 per nm².", "search": "The learned potential PET-MAD with D3 proposed poses from 80 starts and 48 further moves. DFT took a few steps in 10 trials, and went on to relax 4. The search was for the whole molecule, and didn't look for its reactions, whose products may lie much lower. Starts were put in contact, so a barrier may lie between the gas and a structure here.", "known_errors": "Against 9 measured energies of hydrocarbons, N₂ and CO on graphite or graphene, r²SCAN+rVV10 passed our check. It missed them by 0.01 eV on average (3% of their mean), and changes between like cases by 0.02 eV (7%). The other methods' errors in the energies were 6% in rev-vdW-DF2 and 6% in RPBE-D3. No other layered crystal was checked, so this case counts as unchecked. In 76 adsorptions of molecules on silicon and, less often, its oxide and nitride, mostly weak ones, the mean differences from our values corrected to CCSD(T) were 8% (0.05 eV) for r²SCAN+rVV10, 10% for rev-vdW-DF2, 12% for ωB97M-V, 15% for RPBE-D3 and 17% for HSE06-D3. In 70 random cases, two searches that were at least as thorough as this one differed by over 0.05 eV in five (by up to 1.2 eV, or about 50%), and in a sixth only one of them found a minimum with the molecule whole. So a lower structure is missed in a few per cent or more. In 25 cases, 1.3 to 2 times the area moved the energy by 0.02 eV on average (1%), and 0.19 at most. In 27 cases on nine crystalline faces, a slab half as thick again moved it by 0.01 eV on average (1%) and 0.08 at most, but on rutile TiO₂(110) the thickness moved it by up to 0.3 eV (12%).", "adsorption_energy_eV": {"r²SCAN+rVV10": -0.23, "rev-vdW-DF2": -0.22, "RPBE-D3": -0.22, "HSE06-D3": -0.28, "ωB97M-V": -0.26}, "agreement": "The 5 functionals agree on the sign. They span 0.06 eV, or 26% of r²SCAN+rVV10's value.", "in_r²SCAN+rVV10": {"geometry": {"about": "A bond here is a distance within 0.4 Å of the sum of two covalent radii, or 0.3 Å with H.", "binding": "No atom of it is within bonding distance of the surface, and it has no ordinary hydrogen bond.", "pair_that_comes_nearest_to_a_bond_ang": {"adsorbate O to surface S": 3.24}, "height_of_its_lowest_O_over_the_outermost_S_ang": 2.7, "its_most_changed_bonds_free_and_adsorbed_ang": {"C–H": [[1.088, 1.095], [1.095, 1.089], [1.095, 1.096]], "C–O": [[1.42, 1.422]], "O–H": [[0.96, 0.961]]}, "largest_move_in_the_slab_but_for_H_ang": {"W": 0.01}, "shortest_distance_to_its_periodic_images_ang": 9.98}, "parts_of_the_energy_eV": {"straining_the_slab": 0.0, "straining_the_adsorbate": 0.0, "joining_the_two_in_those_shapes": -0.23}, "rVV10's_term_within_the_whole_eV": -0.14, "bader_charges_e": {"net_on_the_adsorbate's_atoms": 0.0}, "dipole_of_the_free_adsorbate_debye": 1.6, "shift_of_the_vacuum_level_on_adsorption_eV": -0.19, "vibrations": {"about": "Harmonic and unscaled. The slab is fixed. Modes against the surface are rough, and those under 100 cm⁻¹ aren't listed.", "free_per_cm": [3829, 3113, 3035, 2982, 1507, 1494, 1472, 1373, 1172, 1082, 1041, 301], "adsorbed_per_cm": [3807, 3108, 3038, 2980, 1502, 1486, 1466, 1366, 1167, 1078, 1032, 313, 106], "change_of_zero_point_energy_on_adsorption_eV": 0.02}, "other_relaxed_structures": [{"binding": "No atom of it is within bonding distance of the surface. It donates 1 hydrogen bond.", "energy_from_the_same_zero_eV": -0.22}], "structure": {"about": "In Å, from the slab's nearest atom, with z along the outward normal.", "cell_ang": [[12.682, 0.0, 0.0], [-6.341, 10.983, 0.0], [0.0, 0.0, 20.0]], "adsorbate": ["C 0.49 -1.59 3.24", "O 1.65 -0.96 2.70", "H -0.41 -1.34 2.68", "H 0.65 -2.67 3.16", "H 0.34 -1.34 4.29", "H 1.51 -0.01 2.73"], "nearest_atoms_of_the_slab": ["S 0.00 0.00 0.00", "S 3.18 0.00 0.00", "S 1.59 -2.75 0.00", "S -1.58 -2.75 0.00", "S 1.59 2.74 0.00", "S -3.17 0.00 0.00", "W 0.00 -1.84 -1.56", "S 0.00 -5.49 0.00", "W 1.59 0.91 -1.56", "S 4.76 -2.75 0.00"]}}, "orbital_levels_from_the_vacuum_eV": {"about": "A thin slab's edges differ from a thick crystal's, and may be those of either face. An empty level within 1.2 eV of the vacuum is left out.", "r²SCAN+rVV10": {"clean_slab_over_the_whole_zone": {"highest_filled": -5.95, "lowest_empty": -3.98}, "free_adsorbate": {"highest_filled": -6.6}, "clean_slab_on_the_mesh": {"highest_filled": -6.01, "lowest_empty": -3.9}, "with_the_adsorbate_on_the_mesh": {"highest_filled": -5.81, "lowest_empty": -3.71, "shares_of_those_on_the_adsorbate": [0.01, 0.0]}}, "HSE06": {"clean_slab_over_the_whole_zone": {"highest_filled": -6.12, "lowest_empty": -3.79}, "free_adsorbate": {"highest_filled": -7.58}, "clean_slab_on_the_mesh": {"highest_filled": -6.19, "lowest_empty": -3.69}, "with_the_adsorbate_on_the_mesh": {"highest_filled": -6.0, "lowest_empty": -3.51, "shares_of_those_on_the_adsorbate": [0.0, 0.0]}}}, "runs_below": "They are those on the slab with its adsorbate, and any that ran out of memory. The references' had like inputs, and are left out with their warnings. The first steps were stopped after six on purpose, which the DFT code can call a failure.", "run_times": ["search for poses with the learned potential PET-MAD-S 1.6.0 and D3 (54 atoms): 420 s on 16 vCPUs (AMD EPYC).", "r²SCAN+rVV10 first steps from several poses in the DFT code, 3 runs (54 atoms): 253 to 556 s each on 8 vCPUs (AMD EPYC).", "r²SCAN+rVV10 relaxation, 4 runs (54 atoms): 49 to 441 s each on 8 vCPUs (AMD EPYC).", "r²SCAN+rVV10 forces at displaced structures, for vibrations, in the DFT code (54 atoms): 1,031 s on 8 vCPUs (AMD EPYC).", "r²SCAN+rVV10 single point, 3 runs (54 atoms): 217 to 371 s each on 8 vCPUs (AMD EPYC, Intel Xeon).", "rev-vdW-DF2 and RPBE single points (54 atoms): 48 s on 8 vCPUs (AMD EPYC).", "HSE06 single point (54 atoms): 17 s on one H200.", "ωB97M-V single point (54 atoms): 48 s on one H200."]}